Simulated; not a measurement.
{"formula": "SrCd2", "space_group": "Imma", "property": "plasma frequency and Fermi velocity", "method": {"name": "r²SCAN", "program": "The DFT code and BoltzTraP2 26.3.1", "known_error": "In our tests on 28 metals, its plasma frequencies missed the measured ones by 13% in the median and were mostly too high, most of all in the magnets Fe and FeSn, at 1.7 and 2.6 times the measured."}, "notes": ["BoltzTraP2 interpolated the bands from 1408 irreducible k-points. The sums over the Fermi surface are at 300 K, without spin–orbit coupling. The plasma frequency is Drude's, unscreened. All electrons are taken to have one mean free path λ, which isn't calculated. Correlations that make electrons heavier are left out."], "values": {"plasma_frequency_eV": 3.75, "rms_fermi_velocity_1e5_m_per_s": 5.2, "resistivity_times_mean_free_path_1e-16_ohm_m2": 20.7, "lowest_plasma_frequency_eV": 3.38, "highest_plasma_frequency_eV": 4.09, "resistivity_times_mean_free_path_along_best_axis_1e-16_ohm_m2": 19.5, "resistivity_times_mean_free_path_along_worst_axis_1e-16_ohm_m2": 22.1}, "structure": {"cell": {"a": 5.084, "b": 8.113, "c": 8.447}, "sites": [["Sr", "4e", 0, 0.25, 0.0482], ["Cd", "8h", 0, 0.0585, 0.6643]], "relaxed_in": "r²SCAN", "starting_structure": "a measured one from the Crystallography Open Database"}, "ground_state": {"method": "r²SCAN", "program": "dft", "energy_above_hull_meV_per_atom": 0, "magnetic_order": "none"}, "notes_on_the_results": {"notes": ["The plasma frequency is 4.09 eV along a, 3.75 along c and 3.38 along b, with a root mean square of 3.75. On their own k-mesh, these sums have 0.58 states per eV and atom at the Fermi level.", "The resistivity times λ is 19.5 × 10⁻¹⁶ Ω m² along a, 20.6 along c and 22.1 along b, with a harmonic mean of 20.7."]}, "run_times": {"this_property": ["r²SCAN single point with band energies (6 atoms, 256 k-points, bands at 89 k-points): 21 s on 4 vCPUs (AMD EPYC).", "r²SCAN single point with band energies, 6 runs (6 atoms, 256 k-points): from 10 s (bands at 200 k-points) to 23 s (bands at 1,408 k-points) on 16 vCPUs (AMD EPYC), summing to 88 s.", "BoltzTraP2, band interpolation and Boltzmann transport, 4 runs (6 atoms, 5 bands): from 7 s (89 irreducible k-points) to 13 s (1,408 irreducible k-points) on 4 vCPUs (AMD EPYC), summing to 36 s.", "Together these used 27 vCPU-minutes."]}}